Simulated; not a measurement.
{"formula": "Cr2CoIr", "space_group": "Pmm2", "property": "magnetic ground state among collinear orders", "method": {"name": "r²SCAN", "program": "dft", "known_error": "On metals of V to Ni other than oxides and halides in our tests, it told rightly whether a magnet has a net moment or is an antiferromagnet in 82 of 96, made strong magnets' net moments 14% too large on average, and gave moments to 13 of 22 that have no magnetic order. Its competing phases and elements may have used any of our builds. Put on one zero, their energies agreed within 0.13 meV per atom in nine of ten, but about one magnetic run in fifty ended in another state."}, "notes": ["The moments are spins alone, and a site's is that within a sphere whose radius is about 0.4 of its atom's shortest bond.", "A label such as Cr1 counts that element's sites, in the structure's order.", "The values with spin–orbit coupling rest on a further run, with no atom moved and the spins started along c. All the others leave it out.", "r²SCAN puts the magnetic metals Cr, Fe and Co too low in energy beside many of their compounds, so one that has been made can seem unstable, most of all where that element is among its competing phases.", "Plain r²SCAN's moments in the antiferromagnetic metals that we tested were about right where the measured ones are large, but 1 to 2 μB too high where those are about 2 μB or less. Plain r²SCAN also gives moments, small or large, to many metals that have no magnetic order.", "r²SCAN's large moments on Cr made several metals' volumes over 5% too large in our tests."], "caution": "Some of these results are doubtful; see the notes after them.", "structure": {"cell": {"a": 2.693, "b": 4.196, "c": 4.544}, "sites": [["Cr", "1a", 0, 0, 0], ["Cr", "1b", 0, 0.5, 0.343], ["Co", "1c", 0.5, 0, 0.4918], ["Ir", "1d", 0.5, 0.5, 0.8348]], "relaxed_in": "r²SCAN", "starting_structure": "a calculated one from the Alexandria database"}, "values": {"magnetic_order": "antiferromagnetic", "kind_of_order_is_decided_in_this_method": true, "net_moment_μB_per_formula_unit": 0.0, "site_moments_μB": {"Cr1": [2.47, -2.47], "Cr2": [2.63, -2.63], "Co": [1.3, -1.3]}, "with_spin_orbit": {"sizes_of_spin_moments_μB": {"Cr": {"from": 2.46, "to": 2.62}, "Co": 1.31}}, "without_it_on_the_same_k_points": {"sizes_of_spin_moments_μB": {"Cr": {"from": 2.47, "to": 2.63}, "Co": 1.3}}, "list_of_orders": [{"order": "the ground state's order (spins opposed in half of the Co–Cr2 pairs at 2.58 Å, half of the Co–Cr1 pairs at 2.61 Å and half at 2.67 Å)", "energy_meV_per_magnetic_atom": -118}, {"order": "spins opposed in none of the Co–Cr2 pairs at 2.58 Å, all of the Co–Cr1 pairs at 2.61 Å and all at 2.67 Å", "energy_meV_per_magnetic_atom": 0}, {"order": "spins opposed in all of the Co–Cr2 pairs at 2.58 Å, none of the Co–Cr1 pairs at 2.61 Å and none at 2.67 Å", "energy_meV_per_magnetic_atom": 13.5}, {"order": "Co opposed to Cr (spins opposed in all of the Co–Cr2 pairs at 2.58 Å, all of the Co–Cr1 pairs at 2.61 Å and all at 2.67 Å) (1.6 μB on Co)", "energy_meV_per_magnetic_atom": 80}]}, "ground_state": {"method": "r²SCAN", "program": "dft", "energy_above_hull_meV_per_atom": 139}, "notes_on_the_results": {"notes": ["By their coarse meshes of k-points, the list's energies can be several meV off.", "Spins are opposed in half of the Co–Cr2 pairs at 2.58 Å and in half of the Co–Cr1 pairs at 2.61 Å.", "This is the lowest state found from 25 collinear starts. The list's distances and energies, per Cr or Co atom, are from rougher runs with fewer k-points, on one structure close to the final one. With the two compared states relaxed and with the full k-points, this state lies 73 meV per Cr or Co atom below the state that parallel spins led to. Some spins of a parallel start turned over by themselves, so there is no relaxed parallel state to compare with. The list leaves out further states, from +63 up.", "In its magnetic order, a distortion strains the crystal by up to 0.3% and shifts atoms by up to 0.04 Å, which is averaged out in the structure that is given."]}}